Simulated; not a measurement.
{"formula": "CdSnAs2", "space_group": "I-42d", "property": "point defect", "of": {"defect": "Sn on Cd's site"}, "method": {"name": "HSE06 supercell at one k-point, with the atoms relaxed from where r²SCAN+rVV10 left them after a search in PBEsol, and corrected for its size, with r²SCAN+rVV10's changes of energy in a larger supercell of 96 atoms", "program": "VASP 6.6.1, with our DFT code for the band gap and the permittivities, and pydefect 0.10.1 for the correction", "known_error": "This sort of defect wasn't checked systematically, but donors' levels deeper than 0.1 eV were 0.3 eV from measured ones on average, and anion vacancies' 0.5 eV; those tests had no larger supercell, no relaxation in the hybrid and no host whose gap r²SCAN closes."}, "notes": ["Charges from +2 to 0 were calculated, in a supercell of 48 atoms whose images lie 11.4 Å apart. There, at one mean-value k-point, away from Γ, VASP relaxed eight defect structures with PBEsol, and then, with r²SCAN+rVV10, the best at each charge that the defect held. A relaxation stops, often at its first step in the second functional, once it is predicted to gain under 4 meV more in the first or 8 meV in the second, and that gain is counted. One that runs out of steps may have up to 50 meV left. The size correction (after Kumagai and Oba) uses a static permittivity of 15.5 to 17.0 by axis, from our DFT code's perturbation theory with r²SCAN. That functional gives this crystal next to no gap, so the permittivity is a rough one, from a coarse k-mesh that avoids the points of high symmetry.", "A shallow level's depth isn't the hybrid's own, since the model takes its mass and permittivity from the study in r²SCAN.", "The values leave out spin–orbit coupling."], "caution": "Some of these results are doubtful; see the notes after them.", "values": {"host_band_gap_eV": 0.28, "stable_charges": [2, 1, 0], "further_charges_may_be_stable": true, "transition_levels": [{"charges": "+2/+1", "above_valence_band_eV": 0.27, "below_conduction_band_eV": 0.01, "kind": "shallow donor"}, {"charges": "+1/0", "above_valence_band_eV": 0.28, "below_conduction_band_eV": 0.0, "kind": "shallow donor"}]}, "structure": {"cell": {"a": 6.116, "c": 11.964}, "sites": [["Cd", "4a", 0, 0, 0], ["Sn", "4b", 0, 0, 0.5], ["As", "8d", 0.2541, 0.25, 0.125]], "relaxed_in": "r²SCAN+rVV10", "starting_structure": "a calculated one from the Materials Project"}, "ground_state": {"method": "r²SCAN+rVV10", "program": "our DFT code", "energy_above_hull_meV_per_atom": 0, "magnetic_order": "none"}, "notes_on_the_results": {"notes": ["VASP then relaxed the perfect cell and three of the defect's structures in HSE06, on the same lattice but without dispersion forces. The perfect cell's atoms moved by up to 0.01 Å, which gained 0.01 eV, and the defect's structures were given the same moves beforehand. The valence-band top is the perfect cell's highest level, moved by r²SCAN's step from its k-point to the true top. The gap of 0.28 eV is HSE06's by our DFT code on r²SCAN's structure, plus the 0.01 eV by which relaxing widened it at the cell's k-point.", "With r²SCAN+rVV10, VASP also relaxed the states that are stable or nearly so in a larger supercell, of 96 atoms whose images lie 14.3 Å apart, and corrected them likewise. That changed their energies by −0.01 eV at +2. HSE06 wasn't run in that cell, and its energies at those charges are given the same changes.", "As the Fermi level rises through the gap, the defect's charge goes from +2 to +1, then 0. (+2/+1) is shallow: no deeper state of its electron was found, and a hydrogen-like model with a calculated band mass of 0.051 free-electron masses binds it by roughly 0.011 eV. (+1/0) is shallow: no deeper state of its electron was found, and a hydrogen-like model with a calculated band mass of 0.051 free-electron masses binds it by under 0.01 eV. No negative state was found to be stable in the gap.", "Counting from the valence-band top, the study from r²SCAN+rVV10's energies, in HSE06's gap of 0.27 eV on r²SCAN's structure, has (+2/+1) shallow, about 0.011 eV from the conduction-band bottom by a hydrogen-like model; (+1/0) shallow, under 0.01 eV from the conduction-band bottom by a hydrogen-like model.", "At a charge of +2, it has 4 As at 2.64 Å, where Cd had 4 As at 2.65 Å.", "The defect's own relaxation in HSE06 gained 0.02 eV at +2, 0.01 eV at +1 and 0.01 eV at 0.", "No run was made at a negative charge, since the search stops where PBEsol shows no level of the defect's own for more electrons, so such a state isn't ruled out.", "With so narrow a gap in r²SCAN the bands are far from parabolic, so the band mass is rough, and so is a shallow level's depth. Only the nearest neighbours are listed, so longer bonds may be left out.", "In r²SCAN+rVV10 the crystal's bands meet or nearly do, so its step to the valence-band top is rough.", "The remaining notes are on the crystal's structure and ground state.", "The ground state's bands, in r²SCAN+rVV10, touch or overlap only slightly, and that functional can close a real gap."]}, "run_times": {"this_property": ["Our DFT code, r²SCAN single point, 2 runs (8 atoms): 5 s (75 k-points) and 12 s (432 k-points) on 4 vCPUs (AMD EPYC).", "Our DFT code, r²SCAN single point with band energies, 2 runs (8 atoms, 200 k-points): 11 s (bands at 112 k-points) and 23 s (bands at 301 k-points) on 16 vCPUs (Intel Xeon).", "Our DFT code, r²SCAN single point with band energies, 3 runs (8 atoms): from 7 s (75 k-points, bands at 4 k-points) to 15 s (200 k-points, bands at 15 k-points) on 4 vCPUs (AMD EPYC), summing to 31 s.", "Our DFT code, HSE06 single point (8 atoms, 75 k-points): 20 s on 16 vCPUs (AMD EPYC).", "Our DFT code, HSE06 single point with band energies, 3 runs (8 atoms, 75 k-points, bands at 3 k-points): 41 to 86 s each on 16 vCPUs, summing to 3.5 min.", "Our DFT code, r²SCAN DFPT permittivity and Born charges with their ground state (8 atoms, 32 k-points): 4.8 min on 4 vCPUs (AMD EPYC).", "Our DFT code, r²SCAN DFPT Γ-point phonons with their ground state (8 atoms, 32 k-points): 13 min on 4 vCPUs (AMD EPYC).", "pydefect, finite-size charge corrections, 10 runs: 2 to 3 s each on 4 vCPUs, summing to 21 s.", "Its runs, timed or not, include those on the perfect crystal, and the semilocal search for the defect's structures."]}}